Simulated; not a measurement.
{"title": "I* + H* → HI(g), at the two atoms of one dimer (Si–I and Si–H) on Si(001)-2×1", "sort": "recombinative desorption", "process": "epitaxy on Si from the vapour, or its doping, pretreatment or contamination", "equation": "I* + H* → HI(g)", "surface": "Si(001)-2×1: rows of dimers, eight to a cell. It is clean but for the reacting site. The site is the two atoms of one dimer (Si and Si), of which the first bears I and the second H. In the equation, * marks a group on the surface.", "series": [{"series": "recombinative desorption, as the reaction changes (crystal: Si; face: (001)-2×1; cover of the other sites: none; site: the two atoms of one dimer)", "what_changes": "the reaction", "here": "I* + H* → HI(g), at the two atoms of one dimer (Si–I and Si–H)"}, {"series": "recombinative desorption, as the crystal changes (reaction: I* + H* → HI(g); face: (001)-2×1; cover of the other sites: none; site: the two atoms of one dimer)", "what_changes": "the crystal", "here": "Si, at the two atoms of one dimer (Si–I and Si–H)"}, {"series": "recombinative desorption, as the face changes (reaction: I* + H* → HI(g); crystal: Si; cover of the other sites: none)", "what_changes": "the face", "here": "(001)-2×1, at the two atoms of one dimer (Si–I and Si–H)"}, {"series": "recombinative desorption, as the cover of the other sites changes (reaction: I* + H* → HI(g); crystal: Si; face: (001)-2×1; at the two atoms of one dimer (Si–I and Si–H))", "what_changes": "the cover of the other sites", "here": "none"}, {"series": "recombinative desorption, as the site changes (reaction: I* + H* → HI(g); crystal: Si; face: (001)-2×1; cover of the other sites: none)", "what_changes": "the site", "here": "at the two atoms of one dimer (Si–I and Si–H)"}, {"series": "recombinative desorption, as the site's atoms change (reaction: I* + H* → HI(g); crystal: Si; face: (001)-2×1; cover of the other sites: none; site: the two atoms of one dimer)", "what_changes": "the site's atoms", "here": "at the two atoms of one dimer (Si–I and Si–H)"}], "method": {"slab": "The slab has 7 atomic layers, and was built at the bulk's r²SCAN+rVV10 lattice constants. Its lowest two layers are held, as is the underside's ending of H. The top's reconstruction and cover were chosen, and weren't tested against others. For this record DFT relaxed all but the 64 held atoms of the slab's 146 (Si₁₁₂H₃₃I), in a periodic cell of 15.37 by 15.37 Å at 90° (2.36 nm²) that is 25 Å high.", "dft": "Plane-wave PAW DFT in our DFT code, with a cutoff of 510 eV (around which the plane waves fade out), the single k-point (0.25, 0.25), Gaussian smearing of 0.02 eV and a dipole correction. Each gas is one molecule in a box, at the same cutoff. Structures were converged on r²SCAN+rVV10's own forces, to 0.03 eV/Å unless a doubt says otherwise, by our optimiser, in which a learned potential only chooses the next point. Each energy is then a single point with a search for lower electronic states, magnetic ones included. The values in HSE06-D3(BJ), rev-vdW-DF2 and RPBE are such single points on r²SCAN+rVV10's structures, and not those methods' own minima or saddles. RPBE has no dispersion term, so can put a state that dispersion binds, as it does a large adsorbed molecule, far too high.", "search": "Paths were searched with the potential PET-MAD (PET-MAD-S 1.6, learned from r²SCAN without spin), with D3(BJ) added. From 3 choices of reacting atoms it relaxed 95 poses with the bonds half made, tried to climb from 4 of them to saddles, and drove the bonds from 10 other starts, and found 9 paths, repeats included. 3 of the lowest paths were then tried in DFT. The record gives one that runs downhill from the gas if there is one, and otherwise the lowest, preferring those without side reactions. A lower path, or another reaction altogether, may exist.", "zero_point_terms": "They are harmonic, from the vibrations of 8 atoms at and around the reacting bonds, with all the others held. Each is for r²SCAN+rVV10's own states, and needn't suit a method whose value is between others."}, "known_errors": ["This sort of step missed our check against measurements. Against 6 measured barriers to the desorption of H₂ from Si, Ge and diamond, and of HCl and HBr from Ge, with zero-point terms added and the lowest of our mechanisms for each, r²SCAN+rVV10 was off by 0.33 eV on average (15% of their mean size), and too high in 4. On the same structures the error was 0.34 eV (15%) in HSE06-D3(BJ), 0.43 eV (19%) in rev-vdW-DF2, 0.49 eV (21%) in RPBE. Of 8 differences over 0.3 eV between those cases, r²SCAN+rVV10 had the right sign in 8, and was off by 0.63 eV (39%) on average. Most of the references rest on desorption peaks with an assumed prefactor, and are uncertain by about 15%. The largest misses, on diamond, are each for one mechanism. ", "In 94 random steps of this kind, a second search with two to four times the tries found a path more than 0.1 eV lower, or one with no barrier, in 6, where barriers averaged 1.0 eV. Six slower ones hadn't ended, and neither search can find a mechanism that wasn't among its routes.", "On our structures, mostly of non-metals, VASP's single points repeated 133 of r²SCAN+rVV10's barriers to 0.008 eV on average (1% of their mean size), and 159 reaction energies to 0.012 eV (1%). A finer k-mesh moved such values by under 0.01 eV on average (under 1%), and by 0.17 eV at most.", "Energies are electronic ones, extrapolated to no smearing, with no zero-point, thermal or entropy terms and no spin–orbit coupling. They hold for this slab and coverage, and the slab's size wasn't varied for this case."], "reacting_bonds": {"site_and_mechanism": "the two groups join and leave", "bonds_to_form": ["I145–H146"], "bonds_to_break": ["Si12–H146"], "pairs_that_the_search_drew_together": ["Si12–I145"], "bonds_free_to_break_or_stay": ["Si11–I145"]}, "outcome": "No saddle was found. The atoms were dragged into the product's bonding, and fell out of it when they were let go. So as far as it was followed, the step needs only the rise to the products apart. The rest of the way to the gas wasn't calculated.", "values": [{"quantity": "rise with no saddle", "definition": "The energy of the products apart less that of the surface before the step. r²SCAN+rVV10 found no saddle on the way. The other methods didn't test for one.", "eV": {"r²SCAN+rVV10": 3.04, "HSE06-D3(BJ)": 3.09, "rev-vdW-DF2": 2.77, "RPBE": 2.35}, "agreement": "The slab's 3 methods with dispersion span 0.32 eV, or 11% of r²SCAN+rVV10's value.", "zero_point_term_to_add_eV": {"r²SCAN+rVV10": -0.1}}, {"quantity": "reaction energy", "definition": "The energy of the products apart less that of the surface before the step. It's negative where the step releases energy. The surface after is the lowest of 3 relaxed forms.", "eV": {"r²SCAN+rVV10": 3.04, "HSE06-D3(BJ)": 3.09, "rev-vdW-DF2": 2.77, "RPBE": 2.35}, "agreement": "The slab's 3 methods with dispersion agree on the sign, and span 0.32 eV, or 11% of r²SCAN+rVV10's value. RPBE, without dispersion, has the same sign as r²SCAN+rVV10.", "zero_point_term_to_add_eV": {"r²SCAN+rVV10": -0.1}}], "notes": ["HSE06-D3(BJ)'s values are less sure, since the program warned of the surface before the step and the surface after the step (dispersion reference change)."], "states": {"about": "All of these are r²SCAN+rVV10's, unless a key names another method. An atom's number is its place in the cell, and a bonded neighbour is any atom within about 1.3 times the sum of the covalent radii, which at a saddle can be a mere contact. Energies count from the surface before the step, with any arriving gas far away. Stiff vibrations are the harmonic ones above 1300 cm⁻¹, of the atoms around the reacting bonds alone. Bader's charges are left out where their basins were doubtful, and on a slab with covalent bonds between like atoms, where their signs can mislead. Löwdin's are on another scale, and are too positive by the electrons that their orbitals miss, as their mean shows. A slab's gap and edges are those of the whole thin slab at its k-points, surface states and underside included, so they aren't the material's own. Those points omit Γ, so they can overstate even the slab's gap, and serve only to compare states. Where a molecule has no bound empty level, its LUMO is a state of its box. The dipole is the whole cell's, and is positive where its positive end is on top.", "in_order": [{"state": "the surface before the step", "is": "a minimum", "energy_eV": 0.0, "lengths_Å": {"I145–H146": 3.96, "Si12–H146": 1.49, "Si12–I145": 4.01, "Si11–I145": 2.47}, "stiff_vibrations_per_cm": [2178], "bonded_neighbours_Å": {"Si11": "Si23 2.36, Si27 2.36, Si12 2.41, I145 2.47", "Si12": "H146 1.49, Si28 2.36, Si24 2.36, Si11 2.41", "I145": "Si11 2.47", "H146": "Si12 1.49"}, "loewdin_charges_e": {"Si11": 0.17, "Si12": 0.18, "I145": -0.09, "H146": -0.03, "mean of all atoms": 0.04}, "gap_eV": {"r²SCAN+rVV10": 0.64, "HSE06-D3(BJ)": 1.02}, "band_edges_from_the_vacuum_eV": {"r²SCAN+rVV10": {"highest_filled": -5.38, "lowest_empty": -4.74}, "HSE06-D3(BJ)": {"highest_filled": -5.55, "lowest_empty": -4.53}}, "dipole_e_Å": -0.35}, {"state": "the path's start", "is": "a minimum", "energy_eV": 0.0, "lengths_Å": {"I145–H146": 3.95, "Si12–H146": 1.49, "Si12–I145": 4.01, "Si11–I145": 2.47}}, {"state": "the path's end", "is": "no minimum, but the point to which the atoms were dragged", "energy_eV": 1.82, "lengths_Å": {"I145–H146": 2.02, "Si12–H146": 1.93, "Si12–I145": 3.35, "Si11–I145": 2.55}}, {"state": "the surface after the step", "is": "a minimum", "bonded_neighbours_Å": {"Si11": "Si27 2.33, Si23 2.33, Si12 2.34", "Si12": "Si11 2.34, Si24 2.39, Si28 2.39"}, "loewdin_charges_e": {"Si11": 0.24, "Si12": -0.12, "mean of all atoms": 0.04}, "gap_eV": {"r²SCAN+rVV10": 0.58, "HSE06-D3(BJ)": 0.96}, "band_edges_from_the_vacuum_eV": {"r²SCAN+rVV10": {"highest_filled": -5.35, "lowest_empty": -4.76}, "HSE06-D3(BJ)": {"highest_filled": -5.51, "lowest_empty": -4.55}}, "dipole_e_Å": -0.33}, {"state": "the leaving gas", "is": "a molecule of HI", "lengths_Å": {"I145–H146": 1.61}, "stiff_vibrations_per_cm": [2321], "bonded_neighbours_Å": {"I145": "H146 1.61", "H146": "I145 1.61"}, "loewdin_charges_e": {"I145": -0.04, "H146": 0.11, "mean of all atoms": 0.04}, "homo_lumo_gap_eV": {"r²SCAN+rVV10": 5.61, "HSE06-D3(BJ)": 6.19}}]}, "structures": {"about": "Positions in Å of the reacting groups and the atoms that hold them, with the vacuum along +z. The slab is periodic in its plane, so two bonded atoms may be printed a cell apart. The minima and saddles are r²SCAN+rVV10's.", "the path's start": "Si11 8.34 7.69 14.93; Si12 10.74 7.69 15.01; Si23 7.80 5.70 13.78; Si24 11.43 5.80 13.76; Si27 7.80 9.68 13.78; Si28 11.42 9.57 13.76; I145 7.40 7.69 17.22; H146 11.27 7.69 16.40", "the surface after the step": "Si11 8.68 7.69 14.54; Si12 10.90 7.69 15.26; Si23 7.79 5.66 13.80; Si24 11.42 5.87 13.80; Si27 7.79 9.72 13.80; Si28 11.42 9.50 13.80"}, "run_times": ["relaxations with the learned potential PET-MAD and D3(BJ) (146 atoms): 59 s on 8 vCPUs (Intel Xeon).", "r²SCAN+rVV10 relaxation in our DFT code, with the learned potential PET-MAD choosing the steps, 7 runs (144 to 146 atoms): 52 to 166 s each on 16 vCPUs (AMD EPYC, Intel Xeon).", "r²SCAN+rVV10 single point in our DFT code, with a search for lower electronic states, 10 runs (144 to 146 atoms): 122 to 437 s each on 16 vCPUs (AMD EPYC, Intel Xeon).", "search for the step's paths with the learned potential PET-MAD and D3(BJ) (146 atoms): 4,681 s on 16 vCPUs (AMD EPYC).", "r²SCAN+rVV10 search for saddles and their ends in our DFT code, with the learned potential PET-MAD choosing the steps (146 atoms): 8,601 s on 16 vCPUs (AMD EPYC).", "r²SCAN+rVV10 relaxation of a molecule in our DFT code, with the learned potential PET-MAD choosing the steps (2 atoms): 37 s on 8 vCPUs (Intel Xeon).", "r²SCAN+rVV10 single point of a molecule in our DFT code, with a search for lower electronic states (2 atoms): 23 s on 8 vCPUs (Intel Xeon).", "rev-vdW-DF2 single point of a molecule in our DFT code, with a search for lower electronic states (2 atoms): 10 s on 8 vCPUs (AMD EPYC).", "RPBE single point of a molecule in our DFT code, with a search for lower electronic states (2 atoms): 21 s on 8 vCPUs (Intel Xeon).", "HSE06-D3(BJ) single point of a molecule in our DFT code, with a search for lower electronic states (2 atoms): 12 s on 8 vCPUs (AMD EPYC).", "rev-vdW-DF2 single point in our DFT code, with a search for lower electronic states, 2 runs (144 to 146 atoms): 55 to 99 s each on 16 vCPUs (AMD EPYC, Intel Xeon).", "RPBE single point in our DFT code, with a search for lower electronic states, 2 runs (144 to 146 atoms): 44 to 74 s each on 16 vCPUs (AMD EPYC).", "HSE06-D3(BJ) single point in our DFT code, with a search for lower electronic states (146 atoms): 22 s on one H100.", "HSE06-D3(BJ) single point in our DFT code, with a search for lower electronic states (144 atoms): 22 s on one H200.", "r²SCAN+rVV10 force constants by finite differences in our DFT code, 2 runs (144 to 146 atoms): 350 to 2,047 s each on 16 vCPUs (AMD EPYC, Intel Xeon).", "r²SCAN+rVV10 force constants by finite differences in our DFT code (2 atoms): 20 s on 8 vCPUs (AMD EPYC)."]}